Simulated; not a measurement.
{"formula": "AsOF", "space_group": "Cc", "property": "relaxed structure and formation energy", "method": {"name": "r²SCAN+rVV10", "program": "dft", "known_error": "On crystals of molecules or chains in our tests, it missed measured formation enthalpies by 0.07 eV per atom and volumes by 3% on average; but in 131 F-rich crystals, r²SCAN+rVV10, mostly without a U, made every volume smaller than the measured one, by 6% on average. Its competing phases and elements may have used any of our builds. Put on one zero, their energies agreed within 0.13 meV per atom in nine of ten, but about one magnetic run in fifty ended in another state."}, "notes": ["The hull is built from a list of measured and predicted phases of these elements, in the same method. Most of those were relaxed by a learned potential and then loosely by DFT, which in a few left the potential's cell as it was.", "The formation energy is relative to grey As, O₂ molecules and F₂ molecules.", "The gap in r²SCAN+rVV10 is typically 20 to 30% too narrow, by our tests."], "caution": "Some of these results are doubtful; see the notes after them.", "values": {"formation_energy_eV_per_atom": -1.748, "energy_above_hull_meV_per_atom": 0, "cohesive_energy_eV_per_atom": 4.01, "band_gap_eV": 4.62, "gap_is_direct": false, "least_direct_gap_eV": 4.67, "density_g_per_cm3": 3.84, "volume_Å3_per_atom": 15.84, "magnetic_order": "none", "dimensions_of_bonding": 1, "is_polar": true, "nearest_neighbours_Å": {"As–O": 1.77, "As–F": 1.78}, "neighbours": {"As": "2 O at 1.77 and 1.80 Å and 1 F at 1.78 Å [AsO₂F trigonal pyramid]", "O": "2 As at 1.77 and 1.80 Å (124° apart)", "F": "1 As at 1.78 Å"}, "lowest_mixture_of_other_formulas": [{"formula": "As2O3", "space_group": "P2_1/c", "share_of_atoms": 0.556, "formation_energy_eV_per_atom": -1.299, "structure_is_from": "the Materials Project"}, {"formula": "AsF3", "space_group": "Pna2_1", "share_of_atoms": 0.444, "formation_energy_eV_per_atom": -2.296, "structure_is_from": "the Materials Project"}], "energy_above_that_mixture_meV_per_atom": -5}, "structure": {"cell": {"a": 4.548, "b": 9.196, "c": 4.556, "beta": 94}, "sites": [["As", "4a", 0, 0.1186, 0], ["O", "4a", 0.0351, 0.0651, 0.374], ["F", "4a", 0.1078, 0.3839, 0.4615]], "relaxed_in": "r²SCAN+rVV10", "before_relaxation": {"source": "a calculated one from the Alexandria database", "space_group": "Cc", "cell": {"a": 4.72, "b": 10.427, "c": 4.624, "beta": 91.34}, "sites": [["As", "4a", 0, 0.1071, 0], ["O", "4a", 0.0072, 0.059, 0.3757], ["F", "4a", 0.119, 0.3715, 0.4669]]}}, "notes_on_the_results": {"notes": ["DFT reaches this structure both by itself and after a learned potential has taken the relaxation's first steps. No distortion of lower symmetry was looked for, except any that an order of spins or orbitals brings, so the crystal may be unstable against one.", "Through its 2 O and 1 F, As shares corners with 2 As (As–O–As 124°).", "The strongest bonds, judged by their lengths, form chains, and the shortest contact between those is As–F at 2.78 Å.", "Learned potentials relaxed some other structures of this formula and put them higher, and DFT didn't calculate them, so one may still be lower.", "No moments survive from a start with parallel spins.", "The band gap is indirect, from the zone-boundary point k = (0.5, 0.5, 0) to a point near k = (0.44, 0, 0.11). The least direct gap lies at a point near k = (0.43, 0, 0.04). Here k is in the reciprocal axes of the conventional cell."]}, "run_times": {"relaxation_and_ground_state": ["The learned potential PET-MAD, first guess at the structure, which DFT may not use (6 atoms): 10 s on 4 vCPUs (AMD EPYC).", "r²SCAN+rVV10 single point, 2 runs (6 atoms, 90 k-points, spin-polarised): 10 to 11 s each on 4 vCPUs (AMD EPYC).", "r²SCAN+rVV10 relaxation, 4 runs (6 atoms): from 8 s (90 k-points, 2 steps) to 15 s (90 k-points, 10 steps) on 4 vCPUs (AMD EPYC), summing to 48 s.", "r²SCAN+rVV10 relaxation (6 atoms, 384 k-points, 2 steps): 10 s on 16 vCPUs (AMD EPYC).", "r²SCAN+rVV10 single point with band energies, 3 runs (6 atoms, 90 k-points): from 6 s (bands at 15 k-points) to 19 s (bands at 190 k-points) on 4 vCPUs (AMD EPYC), summing to 33 s.", "Together these used 10 vCPU-minutes."]}}